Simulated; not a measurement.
{"formula": "KYbP2O7", "space_group": "P2_1/c", "property": "electronic permittivity and Born charges", "method": {"name": "HSE06 perturbation theory, with the ions held, on the structure from r²SCAN, in its magnetic order", "program": "dft", "known_error": "In our tests of HSE06 on 15 magnetic insulators, beside four in which it gave no value or didn't finish, the electronic permittivity was typically 6% from the measured one, and no crystal's mean error was much over 10%, except in two compounds of Eu, whose values were 20 and 51% too high."}, "notes": ["The indices and the reflectance, at normal incidence, hold well below the gap and above the vibrations, and the polarisability is by Clausius and Mossotti's relation. A single permittivity is a mean over directions, and the single index and the reflectance follow from the mean electronic permittivity. The principal indices are listed lowest first, and the birefringence is their spread.", "Tensors have x along a and y in the plane of a and b, and a Born tensor is that of the atom at its site's listed position, with a row for each direction of the field. An element's sites are numbered in the structure's order.", "The structure's stability wasn't tested in HSE06.", "The values leave out spin–orbit coupling.", "The remaining notes are on the crystal's structure and ground state.", "r²SCAN binds trivalent Yb too weakly, by about 0.6 eV for each Yb atom beyond its usual error, and divalent YbCl₂ by 0.4, in our tests against measurement. It also puts Yb's filled 4f levels too high, which narrows the gap of a compound of divalent Yb or closes it.", "Beside the open 4f shell of trivalent Ce, Eu or Yb, the gap in r²SCAN usually opens at the 4f levels, and was 4 to 8 times too narrow in our tests on five oxides.", "With spin–orbit coupling a gap in r²SCAN is usually too narrow, so it needn't be nearer the real one than the gap without.", "r²SCAN can choose the wrong magnetic order, or give one to a crystal that really has none."], "caution": "Some of these results are doubtful; see the notes after them.", "values": {"electronic_permittivity": 2.4, "refractive_index": 1.55, "principal_refractive_indices": [1.536, 1.553, 1.559], "birefringence": 0.023, "reflectance_below_the_gap": 0.046, "electronic_polarisability_Å3_per_formula_unit": 12.8, "electronic_permittivity_tensor": [[2.37, 0, -0.02], [0, 2.41, 0], [-0.02, 0, 2.42]], "born_charges_e": [{"site": "K", "mean": 1.21, "tensor": [[1.26, 0.01, 0.07], [0.02, 1.19, 0.06], [0.07, 0.04, 1.19]]}, {"site": "Yb", "mean": 3.84, "tensor": [[3.34, -0.14, -0.16], [0.35, 4.1, -0.11], [0, -0.04, 4.08]]}, {"site": "P1", "mean": 3.56, "tensor": [[3.5, 0.55, 0.08], [0.38, 3.53, 0.14], [-0.67, 0.06, 3.66]]}, {"site": "P2", "mean": 3.57, "tensor": [[3.75, -0.27, -0.31], [-0.59, 3.4, 0.1], [0.13, 0.21, 3.56]]}, {"site": "O1", "mean": -1.77, "tensor": [[-1.92, 0.84, -0.24], [0.83, -2.0, 0.43], [-0.11, 0.39, -1.41]]}, {"site": "O2", "mean": -1.71, "tensor": [[-1.31, -0.29, -0.04], [-0.22, -2.51, 0.27], [0.06, 0.35, -1.32]]}, {"site": "O3", "mean": -1.78, "tensor": [[-1.08, -0.12, 0.3], [-0.1, -1.1, 0], [0.35, 0.06, -3.17]]}, {"site": "O4", "mean": -1.76, "tensor": [[-1.12, 0.03, -0.07], [0.03, -1.13, -0.22], [-0.3, -0.35, -3.02]]}, {"site": "O5", "mean": -1.7, "tensor": [[-2.7, -0.22, 0.61], [-0.17, -1.11, 0.16], [0.8, 0.19, -1.3]]}, {"site": "O6", "mean": -1.77, "tensor": [[-2.2, -0.95, -0.28], [-0.9, -1.99, -0.13], [-0.34, -0.15, -1.13]]}, {"site": "O7", "mean": -1.69, "tensor": [[-1.52, -0.4, 0.04], [-0.57, -2.4, 0.35], [0.01, 0.38, -1.15]]}]}, "structure": {"cell": {"a": 7.543, "b": 10.844, "c": 8.601, "beta": 107.43}, "sites": [["K", "4e", 0.1715, 0.1792, 0.0686], ["Yb", "4e", 0.2323, 0.5951, 0.2532], ["P", "4e", 0.131, 0.6028, 0.8139], ["P", "4e", 0.4461, 0.6437, 0.6939], ["O", "4e", 0.0124, -0.0017, 0.2099], ["O", "4e", 0.0717, 0.7298, 0.74], ["O", "4e", 0.1344, 0.5962, 0.9893], ["O", "4e", 0.3337, 0.6132, 0.5207], ["O", "4e", 0.3404, 0.5775, 0.8104], ["O", "4e", 0.3612, 0.087, 0.7572], ["O", "4e", 0.4581, 0.7197, 0.2358]], "relaxed_in": "r²SCAN", "starting_structure": "a measured one from the Crystallography Open Database"}, "ground_state": {"method": "r²SCAN", "program": "dft", "energy_above_hull_meV_per_atom": 0, "magnetic_order": "ferromagnetic", "kind_of_order_is_decided_in_this_method": false}, "notes_on_the_results": {"notes": ["Where the gap without exact exchange is narrow or closed, as it is here, HSE06's electronic permittivity can be far off.", "The remaining notes are on the crystal's structure and ground state.", "The magnetic order is undecided, since the lowest states are too close to rank with confidence.", "The gap depends on the order: in r²SCAN and on the same k-points, another state, with opposed spins and no net moment, has a gap that is 0.07 eV wider.", "The ground state's band edges weren't searched for again with spin–orbit coupling, so its gap with that may be too wide."]}, "run_times": {"this_property": ["HSE06 single point (44 atoms, 12 k-points, spin-polarised): 1.8 h on 16 vCPUs (AMD EPYC).", "HSE06 DFPT permittivity and Born charges with their ground state (44 atoms, 12 k-points, spin-polarised): 2.5 h on 32 vCPUs (AMD EPYC).", "Together these used 107 vCPU-hours."]}}